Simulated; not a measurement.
{"title": "First ligand exchange, on α-cristobalite SiO₂(101) with 4.9 single silanols per nm²: Si(NCO)₄ binds at O–H and loses NCO as HNCO", "sort": "first ligand exchange", "process": "Steps of this sort occur in a precursor's half-cycle of atomic layer deposition. These molecules and this surface are one of many combinations that were calculated for comparison, and need not be a working process.", "equation": "O–H* + Si(NCO)₄ → O–Si(NCO)₃* + HNCO", "notation": "A star marks what is bound to the surface. NCO is isocyanato.", "surface": "α-cristobalite SiO₂(101) with 4.9 single silanols per nm²", "molecules": ["Si(NCO)₄, tetrakis(isocyanato)silane", "HNCO, isocyanic acid"], "series": [{"series": "on several surfaces: Si(NCO)₄ binds at X–H and loses NCO as HNCO", "what_changes": "the surface", "here": "α-cristobalite SiO₂(101) with 4.9 single silanols per nm²"}, {"series": "on α-cristobalite SiO₂(101) with 4.9 single silanols per nm²: SiL₄ binds at O–H and loses L as HL", "what_changes": "the ligand L", "here": "NCO"}, {"series": "on α-cristobalite SiO₂(101) with 4.9 single silanols per nm²: Si(NCO)₄ binds at O–H and loses NCO as HNCO, with or without a helper, whose own adsorption counts in energies from the gas", "what_changes": "the helping molecule", "here": "none"}], "method": {"slab": "The slab was cut from the bulk crystal, with two sheets of tetrahedra. Its lowest layers are held at the bulk's places, and their cut bonds are capped with H. Its top was annealed with the learned potential PET-MAD-S 1.6, and r²SCAN+rVV10 then chose among several forms. The cell has r²SCAN+rVV10's own lattice constants. For this record DFT relaxed all but the 40 held atoms of the slab's 112 (Si₃₂H₁₆O₆₄), in a periodic cell of 12.86 by 12.86 Å at 99° (1.63 nm²) that is 27.5 Å high. Any DFT that went into making the slab beforehand, as for its lattice constants, was done in our DFT code, another plane-wave PAW code.", "dft": "Plane-wave PAW DFT in VASP 6.6.1, with a cutoff of 500 eV, the Γ point alone, Gaussian smearing of 0.01 eV and a dipole correction. Each gas is one molecule in a box, at the same cutoff. The PAW datasets are VASP's C_GW_new, H_GW, N_GW_new, O_GW_new and Si, whose projectors are applied in real space on slabs. Structures were converged on r²SCAN+rVV10's own forces, to 0.03 eV/Å unless a doubt says otherwise, by our optimiser, in which a learned potential only chooses the next point. Each energy is then a single point from a fresh start, with its total moment held at a whole number. Where a closed shell on a slab had orbitals that polarise easily, or a narrow gap, a start with opposed moments was tried too, and a triplet if that won, if the gap was narrow or, in r²SCAN+rVV10, if one atom had filled and empty levels close together. A molecule with a small gap was tried at other total moments. Other methods began from r²SCAN+rVV10's moments, and on a slab kept an open shell's total. The lowest state is given, and that search can miss a lower one. The values in HSE06-D3(BJ), rev-vdW-DF2 and RPBE are such single points on r²SCAN+rVV10's structures, and not those methods' own minima or saddles. RPBE has no dispersion term, so can put a state that dispersion binds, as it does a large adsorbed molecule, far too high. Short launches in RPBE start each run, seed its spins, and print the charges of r²SCAN+rVV10's orbitals, which they then hold still. Their energies and forces, of which VASP can warn, aren't used.", "search": "Paths were searched with the potential PET-MAD (PET-MAD-S 1.6, learned from r²SCAN without spin), with D3(BJ) added. From 8 choices of reacting atoms it relaxed 265 poses with the bonds half made, tried to climb from 33 of them to saddles, and drove the bonds from 20 other starts, and found 52 paths, repeats included. The choices were of these sorts: at an OH bonded to one Si, with that group's own hydrogen; at an OH bonded to one Si, whose proton is passed on by an OH bonded to one Si. A second learned potential made 189 further searches for saddles and relaxed 200 poses of the adsorbed gas. The path that is given began as the second potential's proposal. 10 of the lowest paths were then tried in DFT. The record gives one that runs downhill from the gas if there is one, and otherwise the lowest, preferring those without side reactions. Each saddle has a negative curvature in DFT, and was followed down on both sides. A lower path, or another reaction altogether, may exist. Any barrier between the gas and the path's start wasn't searched for in DFT.", "clusters": "A value “on a cluster” is the slab's in HSE06-D3(BJ), plus the named method's less HSE06-D3(BJ)'s on C4H8N4O6Si3, which is cut from each structure around the reacting atoms, with H on its 6 cut bonds. A gas is its own cluster. Those runs are PySCF's, all-electron and scalar-relativistic (X2C), with density fitting and no counterpoise correction. The functionals are in x2c-TZVPPall with added diffuse functions, and the VV10 and rVV10 terms are evaluated on densities that were converged without them. Whatever the cluster leaves out, such as most of a molecule's binding by dispersion, stays the hybrid's. As a test of the cut, the change from r²SCAN+rVV10 to HSE06-D3(BJ) in the barrier differs by 0.05 eV between cluster and slab, or 5% of that value. In six other cases, ωB97M-V's values on a cluster lay a mean 0.07 eV (6%) from its values on the whole slab in our DFT code, mostly binding more, and 0.19 eV (25%) for one adsorption.", "zero_point_terms": "They are harmonic, from the vibrations of 19 atoms at and around the reacting bonds, with all the others held. Each is for r²SCAN+rVV10's own states, and needn't suit a method whose value is between others. DFT's are from central differences of 0.03 Å, which soften the turning of an X–H, so that a free H₂'s or HF's reads up to about 200i cm⁻¹. "}, "known_errors": ["This sort of step missed our check against measurements. Against 4 measured apparent activation energies, of silanes with silica's OH and of water with Al–CH₃, with zero-point terms added, r²SCAN+rVV10 was off by 0.27 eV on average (31% of their mean size), and too low in 2. On the same structures the error was 0.26 eV (30%) in HSE06-D3(BJ), 0.28 eV (33%) in rev-vdW-DF2, 0.48 eV (56%) in RPBE. Of 5 differences over 0.3 eV between those cases, r²SCAN+rVV10 had the right sign in 3, and was off by 0.45 eV (55%) on average. One reference was measured in supercritical CO₂, and one is our slope through two measured rates. No barrier of a metal precursor, or on a nitride, was checked. As a rough test of energies, one molecule's ligand exchanges in r²SCAN+rVV10 released this share of a whole cycle's measured heat, which includes the film's condensation: 72% for Al₂O₃. These checks, and any counts of repeated searches, are from calculations in our DFT code, another code. On our DFT code's structures for 81 cases, VASP's barriers and energies differed from that code's by a mean 0.016 eV in r²SCAN+rVV10 (1.4% of their mean size), by 0.009 eV or less in HSE06-D3(BJ) and RPBE (under 1%), and by 0.031 eV in rev-vdW-DF2 (3%). In the 38 quickest of 64 cases that were repeated whole, r²SCAN+rVV10's values differed by a median 0.013 eV (1%). But three of those searches ended with another path or site, and had values up to fourfold, or 1.5 eV, apart.", "In 97 random steps of this kind, searched with one potential, a second search with twice the tries found a path more than 0.1 eV lower, or one with no barrier, in 16, where barriers averaged 0.9 eV. Three slower ones hadn't ended, and neither search can find a mechanism that wasn't among its routes.", "In our DFT code, a finer k-mesh moved barriers and reaction energies by under 0.01 eV on average (under 1%), and by 0.17 eV at most.", "Energies are electronic ones, extrapolated to no smearing, with no zero-point, thermal or entropy terms and no spin–orbit coupling. They hold for this slab and coverage, and the slab's size wasn't varied for this case."], "doubts": ["Some of these results are doubtful; see the notes after them."], "reacting_bonds": {"site_and_mechanism": "at an OH bonded to one Si, whose proton is passed on by an OH bonded to one Si", "bonds_to_form": ["H101–N116", "Si113–O105", "H109–O97"], "bonds_to_break": ["O97–H101", "Si113–N116", "O105–H109"]}, "outcome": "One saddle was found on the path.", "values": [{"quantity": "barrier", "definition": "The energy of the saddle less that of the adsorbed complex. The path itself starts 0.88 eV above the latter, and no barrier between those two was calculated.", "eV": {"r²SCAN+rVV10": 1.16, "HSE06-D3(BJ)": 1.2, "rev-vdW-DF2": 1.05, "RPBE": 1.46, "ωB97M-V on a cluster": 1.25}, "agreement": "The slab's 3 methods with dispersion span 0.15 eV, or 13% of r²SCAN+rVV10's value.", "zero_point_term_to_add_eV": {"r²SCAN+rVV10": -0.13}}, {"quantity": "saddle's energy from the gas", "definition": "The energy of the saddle less that of the reactants apart. It's negative where the saddle lies below the gas's level.", "eV": {"r²SCAN+rVV10": 0.26, "HSE06-D3(BJ)": 0.23, "rev-vdW-DF2": 0.32, "RPBE": 1.69, "ωB97M-V on a cluster": 0.31}, "agreement": "The slab's 3 methods with dispersion agree on the sign, and span 0.09 eV, or 35% of r²SCAN+rVV10's value. RPBE, without dispersion, has the same sign as r²SCAN+rVV10.", "zero_point_term_to_add_eV": {"r²SCAN+rVV10": -0.09}}, {"quantity": "reverse barrier", "definition": "The energy of the saddle less that of the path's end.", "eV": {"r²SCAN+rVV10": 1.41, "HSE06-D3(BJ)": 1.45, "rev-vdW-DF2": 1.28, "RPBE": 1.75, "ωB97M-V on a cluster": 1.56}, "agreement": "The slab's 3 methods with dispersion span 0.17 eV, or 12% of r²SCAN+rVV10's value.", "zero_point_term_to_add_eV": {"r²SCAN+rVV10": -0.1}}, {"quantity": "largest rise", "definition": "Each method's own largest rise from one state to a later one, between the reactants and the products, among the states that it calculated. In r²SCAN+rVV10 it's from the adsorbed complex to the saddle.", "eV": {"r²SCAN+rVV10": 1.16, "HSE06-D3(BJ)": 1.2, "rev-vdW-DF2": 1.05, "RPBE": 1.69, "ωB97M-V on a cluster": 1.25}, "agreement": "The slab's 3 methods with dispersion span 0.15 eV, or 13% of r²SCAN+rVV10's value.", "zero_point_term_to_add_eV": {"r²SCAN+rVV10": -0.13}}, {"quantity": "adsorption energy", "definition": "The energy of the adsorbed complex less that of the reactants apart. It's negative where the gas binds, before it reacts. Only places near the reacting sites were searched.", "eV": {"r²SCAN+rVV10": -0.9, "HSE06-D3(BJ)": -0.96, "rev-vdW-DF2": -0.73, "RPBE": 0.23, "ωB97M-V on a cluster": -0.95}, "agreement": "The slab's 3 methods with dispersion agree on the sign, and span 0.23 eV, or 26% of r²SCAN+rVV10's value. RPBE, without dispersion, has the opposite sign to r²SCAN+rVV10.", "zero_point_term_to_add_eV": {"r²SCAN+rVV10": 0.04}}, {"quantity": "reaction energy", "definition": "The energy of the products apart less that of the reactants apart. It's negative where the step releases energy. The surface after was relaxed from this path's end, and may not be in its lowest form.", "eV": {"r²SCAN+rVV10": -0.68, "HSE06-D3(BJ)": -0.78, "rev-vdW-DF2": -0.57, "RPBE": -0.11, "ωB97M-V on a cluster": -0.81}, "agreement": "The slab's 3 methods with dispersion agree on the sign, and span 0.21 eV, or 31% of r²SCAN+rVV10's value. RPBE, without dispersion, has the same sign as r²SCAN+rVV10.", "zero_point_term_to_add_eV": {"r²SCAN+rVV10": -0.03}}, {"quantity": "reaction energy to the lowest product found", "definition": "The same equation's energy, to the lowest product of a separate search over sites and conformers, which a learned potential proposed and DFT relaxed. No path to that product was calculated. This case's series take this value. Its route or site, before it relaxed: at an OH bonded to one Si, with that group's own hydrogen. In it O98 is bonded to Si113 and Si74; Si113 is bonded to O98, N119, N122 and N125.", "eV": {"r²SCAN+rVV10": -0.87, "HSE06-D3(BJ)": -0.94, "rev-vdW-DF2": -0.74, "RPBE": -0.09}, "agreement": "The slab's 3 methods with dispersion agree on the sign, and span 0.20 eV, or 23% of r²SCAN+rVV10's value. RPBE, without dispersion, has the same sign as r²SCAN+rVV10."}, {"quantity": "reaction energy before anything leaves", "definition": "The energy of the path's end less that of the reactants apart.", "eV": {"r²SCAN+rVV10": -1.15, "HSE06-D3(BJ)": -1.21, "rev-vdW-DF2": -0.97, "RPBE": -0.06, "ωB97M-V on a cluster": -1.25}, "agreement": "The slab's 3 methods with dispersion agree on the sign, and span 0.24 eV, or 21% of r²SCAN+rVV10's value. RPBE, without dispersion, has the same sign as r²SCAN+rVV10.", "zero_point_term_to_add_eV": {"r²SCAN+rVV10": 0.01}}, {"quantity": "desorption energy of what leaves", "definition": "The energy of the products apart less that of the path's end. It includes the surface's relaxation afterwards, and no barrier to it was searched for.", "eV": {"r²SCAN+rVV10": 0.47, "HSE06-D3(BJ)": 0.43, "rev-vdW-DF2": 0.39, "RPBE": -0.05, "ωB97M-V on a cluster": 0.44}, "agreement": "The slab's 3 methods with dispersion agree on the sign, and span 0.08 eV, or 17% of r²SCAN+rVV10's value. RPBE, without dispersion, has the opposite sign to r²SCAN+rVV10.", "zero_point_term_to_add_eV": {"r²SCAN+rVV10": -0.04}}], "rate_constants": {"about": "log₁₀ of rates in s⁻¹ over one saddle at one site, by harmonic transition-state theory. Each takes its method's energies, and r²SCAN+rVV10's quantum vibrations of the atoms that the zero-point terms cover, with those under 50 cm⁻¹ raised to that. The spread is that of the methods with dispersion. It isn't the whole error, since tunnelling, other paths, anharmonic motion and the other atoms' entropy are left out. None is given where a barrier is too low for the theory, or from a molecule that the method binds by under 3kT. They haven't been checked against measurements, and aren't rates of growth or etching.", "tables": [{"of": "From the gas over the saddle. It's for a free site and an ideal gas at 1 Torr, and holds while adsorbed molecules mostly desorb again. None is given where they would mostly fill the site.", "rates": [{"celsius": 100, "log10_per_second": {"r²SCAN+rVV10": -5.5, "HSE06-D3(BJ)": -5.1, "rev-vdW-DF2": -6.2, "RPBE": -24.8, "ωB97M-V on a cluster": -6.1}, "spread_in_decades": 1.1}, {"celsius": 200, "log10_per_second": {"r²SCAN+rVV10": -5.0, "HSE06-D3(BJ)": -4.7, "rev-vdW-DF2": -5.6, "RPBE": -20.2, "ωB97M-V on a cluster": -5.5}, "spread_in_decades": 0.9}, {"celsius": 300, "log10_per_second": {"r²SCAN+rVV10": -4.6, "HSE06-D3(BJ)": -4.4, "rev-vdW-DF2": -5.1, "RPBE": -17.2, "ωB97M-V on a cluster": -5.1}, "spread_in_decades": 0.7}, {"celsius": 400, "log10_per_second": {"r²SCAN+rVV10": -4.4, "HSE06-D3(BJ)": -4.2, "rev-vdW-DF2": -4.8, "RPBE": -15.1, "ωB97M-V on a cluster": -4.7}, "spread_in_decades": 0.6}]}, {"of": "From the adsorbed complex over the saddle. The molecule can desorb instead, so this doesn't rank gases by how readily they react.", "rates": [{"celsius": 100, "log10_per_second": {"r²SCAN+rVV10": -2.4, "HSE06-D3(BJ)": -2.9, "rev-vdW-DF2": -0.9, "RPBE": null, "ωB97M-V on a cluster": -3.7}, "spread_in_decades": 2.8}, {"celsius": 200, "log10_per_second": {"r²SCAN+rVV10": 0.4, "HSE06-D3(BJ)": 0.0, "rev-vdW-DF2": 1.6, "RPBE": null, "ωB97M-V on a cluster": -0.6}, "spread_in_decades": 2.2}, {"celsius": 300, "log10_per_second": {"r²SCAN+rVV10": 2.3, "HSE06-D3(BJ)": 1.9, "rev-vdW-DF2": 3.3, "RPBE": null, "ωB97M-V on a cluster": 1.4}, "spread_in_decades": 1.9}, {"celsius": 400, "log10_per_second": {"r²SCAN+rVV10": 3.6, "HSE06-D3(BJ)": 3.3, "rev-vdW-DF2": 4.4, "RPBE": null, "ωB97M-V on a cluster": 2.8}, "spread_in_decades": 1.6}]}, {"of": "Backwards from the path's end over the saddle. The molecule can desorb instead, so this doesn't rank gases by how readily they react.", "rates": [{"celsius": 100, "log10_per_second": {"r²SCAN+rVV10": -6.3, "HSE06-D3(BJ)": -6.9, "rev-vdW-DF2": -4.7, "RPBE": null, "ωB97M-V on a cluster": -8.4}, "spread_in_decades": 3.7}, {"celsius": 200, "log10_per_second": {"r²SCAN+rVV10": -2.7, "HSE06-D3(BJ)": -3.1, "rev-vdW-DF2": -1.4, "RPBE": null, "ωB97M-V on a cluster": -4.3}, "spread_in_decades": 2.9}, {"celsius": 300, "log10_per_second": {"r²SCAN+rVV10": -0.3, "HSE06-D3(BJ)": -0.7, "rev-vdW-DF2": 0.7, "RPBE": null, "ωB97M-V on a cluster": -1.7}, "spread_in_decades": 2.4}, {"celsius": 400, "log10_per_second": {"r²SCAN+rVV10": 1.3, "HSE06-D3(BJ)": 1.0, "rev-vdW-DF2": 2.2, "RPBE": null, "ωB97M-V on a cluster": 0.2}, "spread_in_decades": 2.0}]}]}, "notes": ["HSE06-D3(BJ)'s exact exchange is on VASP's coarser grid (PRECFOCK = Fast). "], "states": {"about": "All of these are r²SCAN+rVV10's, unless a key names another method. An atom's number is its place in the cell, and a bonded neighbour is any atom within about 1.3 times the sum of the covalent radii, which at a saddle can be a mere contact. Energies count from the surface before the step, with any arriving gas far away. An imaginary wavenumber is from DFT's curvature along a direction that the optimiser's model gave, so its size is roughly a lower limit. Stiff vibrations are the harmonic ones above 1300 cm⁻¹, of the atoms around the reacting bonds alone. A slab's gap and edges are those of the whole thin slab at its k-points, surface states and underside included, so they aren't the material's own. Where a molecule has no bound empty level, its LUMO is a state of its box. The dipole is the whole cell's, and is positive where its positive end is on top. Bader's charges are from VASP's smooth valence density, in basins that critic2 found, and in tests lay up to 0.23 e from those of our DFT code (about 6% of Si's, and 10% of H's). ", "in_order": [{"state": "the surface before the step", "is": "a minimum", "lengths_Å": {"H109–O97": 2.54, "O97–H101": 0.97, "O105–H109": 0.96}, "stiff_vibrations_per_cm": [3697, 3773], "bonded_neighbours_Å": {"O97": "H101 0.97, Si73 1.63", "H101": "O97 0.97", "O105": "H109 0.96, Si81 1.63", "H109": "O105 0.96"}, "bader_charges_e": {"O97": -1.53, "H101": 0.72, "O105": -1.49, "H109": 0.69}, "gap_eV": {"r²SCAN+rVV10": 6.71, "HSE06-D3(BJ)": 7.75}, "band_edges_from_the_vacuum_eV": {"r²SCAN+rVV10": {"highest_filled": -8.31, "lowest_empty": -1.6}, "HSE06-D3(BJ)": {"highest_filled": -9.2, "lowest_empty": -1.44}}, "dipole_e_Å": -0.1}, {"state": "the arriving gas", "is": "a molecule of SiC₄N₄O₄", "lengths_Å": {"Si113–N116": 1.69}, "stiff_vibrations_per_cm": [1497, 1502, 1505, 1507, 2376, 2377, 2382, 2441], "bonded_neighbours_Å": {"Si113": "N122 1.68, N125 1.68, N119 1.68, N116 1.69", "N116": "C115 1.20, Si113 1.69"}, "bader_charges_e": {"Si113": 3.19, "N116": -1.76}, "homo_lumo_gap_eV": {"r²SCAN+rVV10": 6.77, "HSE06-D3(BJ)": 7.72}}, {"state": "the adsorbed complex", "is": "a minimum off the path, the lowest that was found with the gas whole, which may lie at another site", "energy_eV": -0.9, "lengths_Å": {"Si113–N116": 1.68, "O117–H101": 1.92, "O123–H103": 1.97}, "bonded_neighbours_Å": {"H101": "O97 0.97", "H103": "O99 0.96", "Si113": "N125 1.67, N116 1.68, N122 1.69, N119 1.69", "N116": "C115 1.20, Si113 1.68", "O117": "C118 1.17", "O123": "C124 1.17"}, "bader_charges_e": {"H101": 0.66, "H103": 0.69, "Si113": 3.19, "N116": -1.78, "O117": -1.16, "O123": -1.17, "sum over the atoms from the gas": 0.02}, "gap_eV": {"r²SCAN+rVV10": 6.34, "HSE06-D3(BJ)": 7.47}, "dipole_e_Å": 0.18}, {"state": "the path's start", "is": "a minimum", "energy_eV": -0.01, "lengths_Å": {"H101–N116": 2.63, "Si113–O105": 1.82, "H109–O97": 1.93, "O97–H101": 0.97, "Si113–N116": 1.78, "O105–H109": 0.99}}, {"state": "the saddle", "is": "a saddle", "energy_eV": 0.26, "lengths_Å": {"H101–N116": 1.67, "Si113–O105": 1.73, "H109–O97": 1.17, "O97–H101": 1.02, "Si113–N116": 1.88, "O105–H109": 1.3}, "angles_deg": {"O97–H101–N116": 139, "Si113–N116–H101": 117, "N116–Si113–O105": 87, "H109–O105–Si113": 116, "H101–O97–H109": 92, "O105–H109–O97": 166}, "imaginary_wavenumber_per_cm": 667, "bonded_neighbours_Å": {"O97": "H101 1.02, H109 1.17, Si73 1.69", "H101": "O97 1.02", "O105": "Si81 1.68, Si113 1.73", "H109": "O97 1.17", "Si113": "O105 1.73, N119 1.73, N125 1.74, N122 1.82, N116 1.88", "N116": "C115 1.21, Si113 1.88"}, "bader_charges_e": {"O97": -1.48, "H101": 0.71, "O105": -1.56, "H109": 0.68, "Si113": 3.2, "N116": -1.66}, "gap_eV": {"r²SCAN+rVV10": 5.63, "HSE06-D3(BJ)": 6.56}, "dipole_e_Å": -0.42}, {"state": "the path's end", "is": "a minimum", "energy_eV": -1.15, "lengths_Å": {"H101–N116": 1.02, "Si113–O105": 1.61, "H109–O97": 0.96, "O97–H101": 1.98, "Si113–N116": 3.5, "O105–H109": 2.98}, "bonded_neighbours_Å": {"O97": "H109 0.96, Si73 1.63", "H101": "N116 1.02", "O105": "Si113 1.61, Si81 1.63", "H109": "O97 0.96", "Si113": "O105 1.61, N119 1.69, N125 1.70, N122 1.70", "N116": "H101 1.02, C115 1.21"}, "bader_charges_e": {"O97": -1.46, "H101": 0.56, "O105": -1.62, "H109": 0.67, "Si113": 3.19, "N116": -1.46}, "gap_eV": {"r²SCAN+rVV10": 5.76, "HSE06-D3(BJ)": 6.7}, "dipole_e_Å": -0.2}, {"state": "the surface after the step", "is": "a minimum", "lengths_Å": {"Si113–O105": 1.61, "H109–O97": 0.96, "O105–H109": 2.65}, "stiff_vibrations_per_cm": [1457, 1467, 1495, 2346, 2356, 2409, 3824], "bonded_neighbours_Å": {"O97": "H109 0.96, Si73 1.62", "O105": "Si113 1.61, Si81 1.63", "H109": "O97 0.96", "Si113": "O105 1.61, N119 1.69, N122 1.69, N125 1.70"}, "bader_charges_e": {"O97": -1.48, "O105": -1.62, "H109": 0.68, "Si113": 3.19}, "gap_eV": {"r²SCAN+rVV10": 6.38, "HSE06-D3(BJ)": 7.49}, "band_edges_from_the_vacuum_eV": {"r²SCAN+rVV10": {"highest_filled": -7.86, "lowest_empty": -1.48}, "HSE06-D3(BJ)": {"highest_filled": -8.78, "lowest_empty": -1.29}}, "dipole_e_Å": 0.13}, {"state": "the leaving gas", "is": "a molecule of CHNO", "lengths_Å": {"H101–N116": 1.01}, "stiff_vibrations_per_cm": [1329, 2335, 3654], "bonded_neighbours_Å": {"H101": "N116 1.01", "N116": "H101 1.01, C115 1.21"}, "bader_charges_e": {"H101": 0.54, "N116": -1.45}, "homo_lumo_gap_eV": {"r²SCAN+rVV10": 6.99, "HSE06-D3(BJ)": 7.81}}]}, "structures": {"about": "Positions in Å of the reacting groups and the atoms that hold them, with the vacuum along +z. The slab is periodic in its plane, so two bonded atoms may be printed a cell apart. The minima and saddles are r²SCAN+rVV10's.", "the path's start": "Si73 5.01 7.43 12.29; Si81 5.10 12.12 12.68; O97 5.17 8.30 13.68; H101 5.96 8.14 14.21; O105 5.02 11.18 14.11; H109 5.10 10.20 13.98; Si113 5.36 11.72 15.82; O114 7.35 8.65 17.32; C115 6.68 9.37 16.70; N116 5.96 10.05 16.01; O117 1.71 10.93 16.61; C118 2.85 11.23 16.71; N119 4.00 11.53 16.86; O120 5.04 15.67 15.20; C121 4.94 14.49 15.21; N122 4.80 13.31 15.16; O123 8.98 13.22 15.91; C124 7.90 12.82 16.16; N125 6.81 12.42 16.46", "the saddle": "Si73 4.95 7.49 12.25; Si81 5.08 12.03 12.68; O97 4.98 8.52 13.59; H101 5.42 8.46 14.51; O105 5.00 10.93 13.95; H109 4.92 9.68 13.62; Si113 5.32 11.27 15.61; O114 7.31 8.39 17.28; C115 6.59 8.94 16.56; N116 5.82 9.47 15.78; O117 1.67 10.68 16.55; C118 2.83 10.87 16.62; N119 4.01 11.04 16.72; O120 5.32 15.31 15.16; C121 5.10 14.16 15.23; N122 4.83 12.99 15.27; O123 9.00 12.65 15.54; C124 7.95 12.22 15.82; N125 6.89 11.77 16.17", "the path's end": "Si73 4.96 7.35 12.32; Si81 5.15 12.22 12.76; O97 5.00 7.98 13.82; H101 6.16 8.53 15.32; O105 4.95 11.63 14.27; H109 4.40 8.71 13.99; Si113 5.05 12.37 15.70; O114 8.37 9.86 17.05; C115 7.39 9.45 16.55; N116 6.30 9.13 16.14; O117 2.10 10.23 16.63; C118 3.06 10.88 16.69; N119 4.05 11.57 16.80; O120 4.74 16.30 15.29; C121 4.64 15.14 15.41; N122 4.50 13.97 15.56; O123 8.88 12.86 15.66; C124 7.77 12.64 15.94; N125 6.64 12.41 16.28"}, "notes_on_the_results": {"doubts": ["The path's start lies 0.88 eV above the adsorbed complex. No path up to it was converged, so a higher saddle may lie there. Or a much easier way may start from that complex."]}, "run_times": ["search for the step's paths with the learned potential PET-MAD and D3(BJ) (125 atoms): 7,713 s on 16 vCPUs (AMD EPYC).", "first guesses at the step's saddles with the learned potential PET-MAD and D3(BJ) (125 atoms): 549 s on 16 vCPUs (AMD EPYC).", "searches for saddles and their ends with a learned potential, and not DFT, 3 runs (125 atoms): 17 to 461 s each on one shared H100.", "relaxations with a learned potential, and not DFT, 2 runs (121 to 125 atoms): 51 to 60 s each on one shared H100.", "checks of the proposed structures with the learned potential PET-MAD and D3(BJ), 2 runs (125 atoms): 104 to 1,329 s each on 8 vCPUs (AMD EPYC).", "search for the lowest product with the learned potential PET-MAD and D3(BJ) (125 atoms): 788 s on 16 vCPUs (AMD EPYC).", "single points of a molecule or a capped cluster in HSE06-D3(BJ), ωB97M-V, r²SCAN+rVV10, in a triple-zeta basis, in PySCF, 2 runs (4 to 12 atoms): 17 to 51 s each on 8 vCPUs (Intel Xeon).", "single points of a molecule or a capped cluster in HSE06-D3(BJ), ωB97M-V, r²SCAN+rVV10, in a triple-zeta basis, in PySCF, 5 runs (13 to 25 atoms): 111 to 483 s each on 16 vCPUs (AMD EPYC, Intel Xeon)."]}